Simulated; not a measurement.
{"formula": "CaLaGa2", "space_group": "Fm-3m", "property": "Bader charges", "method": {"name": "r²SCAN, with Bader's analysis of the density", "program": "our DFT code", "known_error": "In our tests on over 100 crystals, our DFT code's and VASP's mean charges of an element differed by 0.01 e in the median, and by about 0.3 e at most, in perchlorates, where our DFT code's match a calculation with all the electrons."}, "notes": ["A Bader charge is not an oxidation state: in a salt it's usually smaller, and in an alloy it also counts how the atoms share the space.", "Our own script averages the atoms' charges, and gives any maximum of the density on a bond between two like atoms of a non-metal or metalloid to those atoms.", "Electrons between the atoms, as in an electride, count as an atom's unless the density has a maximum there."], "caution": "The crystal's structure or ground state is in some doubt; see the notes after the results.", "structure": {"cell": {"a": 7.434}, "sites": [["Ca", "4a", 0, 0, 0], ["La", "4b", 0.5, 0.5, 0.5], ["Ga", "8c", 0.25, 0.25, 0.25]], "relaxed_in": "r²SCAN", "starting_structure": "a calculated one from the Alexandria database"}, "values": {"mean_charges_e": {"Ca": 1.31, "La": 1.23, "Ga": -1.27}, "mean_basin_volumes_Å3": {"Ca": 14.8, "La": 25.0, "Ga": 31.5}}, "ground_state": {"method": "r²SCAN", "program": "our DFT code", "energy_above_hull_meV_per_atom": 77, "magnetic_order": "none"}, "notes_on_the_results": {"notes": ["The remaining notes are on the crystal's structure and ground state.", "Another structure of this formula, one from OQMD in space group Amm2, lies 55 meV per atom below the crystal."]}, "run_times": {"this_property": ["Our DFT code, r²SCAN single point with Bader charges (4 atoms, 13×13×13 k-mesh): 8 s on 4 vCPUs (AMD EPYC)."]}}